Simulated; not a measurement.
{"formula": "FeNi", "space_group": "C2/m", "property": "relaxed structure and formation energy", "method": {"name": "r²SCAN", "program": "dft", "known_error": "On magnetic metals in our tests, it missed measured formation enthalpies by 0.08 eV per atom and volumes by 2% on average. Its competing phases and elements may have used one too. Put on one zero, their energies agreed within 0.13 meV per atom in nine of ten, but about one magnetic run in fifty ended in another state."}, "notes": ["A learned potential took the relaxation's first steps, and DFT finished it. No distortion of lower symmetry was looked for, except any that an order of spins or orbitals brings, so the crystal may be unstable against one.", "The hull is built from a list of measured and predicted phases of these elements, in the same method. Most of those were relaxed by a learned potential and then loosely by DFT, which in a few left the potential's cell as it was.", "In our tests the cohesive energies of 22 transition metals missed by 0.4 eV per atom on average, and a compound carries its elements' errors in proportion.", "The states at the Fermi level are averaged over about 0.1 eV.", "The formation energy is relative to ferromagnetic bcc Fe and ferromagnetic fcc Ni.", "r²SCAN puts the magnetic metals Cr, Fe and Co too low in energy beside many of their compounds, so one that has been made can seem unstable, most of all where that element is among its competing phases. In our tests, the formation energies of CoSb, Co₂P, Zr₂Co, HfCo₂, FeGe, FeSi and Cr₃Si lay about 0.1 to 0.2 eV per atom above measured ones, but those of Pt's alloys with Cr or Fe (CrPt₃, FePt, FePt₃ and Fe₃Pt) lay about as far below.", "r²SCAN can give a metal moments that are too large, or that the real one lacks, and can choose the wrong order."], "structure": {"cell": {"a": 8.32, "b": 2.516, "c": 4.359, "beta": 99.94}, "sites": [["Fe", "4i", 0.1212, 0, 0.3557], ["Ni", "4i", 0.3718, 0, 0.1352]], "relaxed_in": "r²SCAN", "before_relaxation": {"source": "a calculated one from the Alexandria database", "space_group": "C2/m", "cell": {"a": 8.332, "b": 2.514, "c": 4.394, "beta": 100.13}, "sites": [["Fe", "4i", 0.1236, 0, 0.3598], ["Ni", "4i", 0.3739, 0, 0.1338]]}}, "values": {"formation_energy_eV_per_atom": -0.059, "energy_above_hull_meV_per_atom": 46, "cohesive_energy_eV_per_atom": 4.72, "band_gap_eV": 0.0, "states_at_fermi_level_per_eV_per_atom": 0.74, "unenhanced_sommerfeld_coefficient_mJ_per_K2_per_mol_of_atoms": 1.75, "density_g_per_cm3": 8.46, "volume_Å3_per_atom": 11.23, "magnetic_order": "ferromagnetic", "kind_of_order_is_decided_in_this_method": true, "net_moment_μB_per_formula_unit": 3.58, "dimensions_of_bonding": 3, "is_polar": false, "nearest_neighbours_Å": {"Fe–Ni": 2.44}, "neighbours": {"Fe": "7 Ni at 2.44 to 2.54 Å and 5 Fe (2 at 2.52, 1 at 2.55 and 2 at 2.61 Å) [cuboctahedron]", "Ni": "7 Fe at 2.44 to 2.54 Å and 5 Ni (2 at 2.50, 2 at 2.52 and 1 at 2.61 Å) [cuboctahedron]"}, "lowest_mixture_of_other_formulas": [{"formula": "FeNi3", "space_group": "Pm-3m", "share_of_atoms": 0.609, "formation_energy_eV_per_atom": -0.13, "structure_is_from": "the Materials Project"}, {"formula": "Fe8Ni", "space_group": "I4/mmm", "share_of_atoms": 0.391, "formation_energy_eV_per_atom": -0.044, "structure_is_from": "Alexandria"}], "energy_above_that_mixture_meV_per_atom": 38}, "measured": ["Measured on FeNi (tetrataenite, P4/mmm): density 8.275 g/cm³ (calculated from cell).", "Measured on FeNi (tetrataenite, P4/mmm): density 8.28 g/cm³.", "Measured on FeNi (alloy, Fm-3m): saturation moment per atom 1.64 μB (magnetic induction).", "Measured on Fe0.5Ni0.5 (alloy, Fm-3m): saturation moment per atom 1.65 μB (magnetisation).", "Measured on Fe0.5Ni0.5 (alloy, Fm-3m): saturation moment per atom 1.69 μB (experimental value quoted from Swartzendruber et al.).", "Measured on FeNi (P4/mmm): volume 11.49 Å³/atom (diffraction)."], "notes_on_the_results": {"notes": ["The crystal lies 46 meV per atom above another structure of this formula, a measured one (COD 9010017) in space group P4/mmm. That structure has a formation energy of −0.105 eV per atom and 11.2 Å³ per atom, and is listed with 2 atoms in its primitive cell. On its own mesh of k-points, that structure's gap is zero in r²SCAN."]}, "run_times": {"relaxation_and_ground_state": ["The learned potential PET-OMat, first guess at the structure, which DFT may not use (4 atoms): 9 s on 4 vCPUs (AMD EPYC).", "r²SCAN single point, 4 runs (4 atoms): from 8 s (216 k-points, spin-polarised) to 23 s (1,024 k-points, spin-polarised, light settings) on 4 vCPUs (AMD EPYC), summing to 58 s.", "r²SCAN single point, 12 runs (spin-polarised): from 8 s (8 atoms, 512 k-points, light settings) to 13 s (8 atoms, 960 k-points) on 16 vCPUs (AMD EPYC), summing to 2.1 min.", "r²SCAN relaxation, 5 runs (spin-polarised): from 15 s (4 atoms, 960 k-points, 6 steps) to 59 s (4 atoms, 5,184 k-points, 7 steps) on 16 vCPUs (AMD EPYC), summing to 2.3 min.", "r²SCAN single point (4 atoms, 1,024 k-points, spin-polarised, light settings): 40 s on 4 vCPUs (AMD EPYC).", "r²SCAN single point with band energies, 2 runs (4 atoms, 5,184 k-points, bands at 676 k-points, spin-polarised): 29 to 36 s each on 16 vCPUs (AMD EPYC).", "Together these used 94 vCPU-minutes."]}}